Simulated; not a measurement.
{"formula": "BaPd2Si4", "space_group": "I4/mmm", "property": "relaxed structure and formation energy", "method": {"name": "r²SCAN", "program": "dft", "known_error": "On alloys and other crystals with few anions or none in our tests, it missed measured formation enthalpies by 0.05 eV per atom and volumes by 1.5% on average. Its competing phases and elements may have used any of our builds. Put on one zero, their energies agreed within 0.13 meV per atom in nine of ten, but about one magnetic run in fifty ended in another state."}, "notes": ["A learned potential took the relaxation's first steps, and DFT finished it. No distortion of lower symmetry was looked for, except any that an order of spins or orbitals brings, so the crystal may be unstable against one.", "The hull is built from a list of measured and predicted phases of these elements, in the same method. Most of those were relaxed by a learned potential and then loosely by DFT, which in a few left the potential's cell as it was.", "In our tests the cohesive energies of 22 transition metals missed by 0.4 eV per atom on average, and a compound carries its elements' errors in proportion.", "The states at the Fermi level are averaged over about 0.1 eV.", "The formation energy is relative to bcc Ba, fcc Pd (ferromagnetic in r²SCAN, unlike the real metal; the moments lower that metal by about 10 meV per Pd atom) and diamond Si.", "Our list of phases has no other structure of this formula, so none was compared."], "values": {"formation_energy_eV_per_atom": -0.456, "energy_above_hull_meV_per_atom": 95, "cohesive_energy_eV_per_atom": 4.59, "band_gap_eV": 0.0, "states_at_fermi_level_per_eV_per_atom": 0.55, "unenhanced_sommerfeld_coefficient_mJ_per_K2_per_mol_of_atoms": 1.29, "density_g_per_cm3": 5.15, "volume_Å3_per_atom": 21.3, "magnetic_order": "none", "dimensions_of_bonding": 3, "is_polar": false, "nearest_neighbours_Å": {"Pd–Si": 2.37, "Ba–Si": 3.47}, "neighbours": {"Ba": "16 Si (8 at 3.47 and 8 at 3.95 Å) and 8 Pd at 3.82 Å", "Pd": "4 Si at 2.37 Å, 2 Pd at 3.04 Å and 4 Ba at 3.82 Å", "Si": "2 Pd at 2.37 Å, 2 Si at 2.37 Å and 4 Ba (2 at 3.47 and 2 at 3.95 Å) [2 more Si at 3.36 to 3.64 Å]"}, "lowest_mixture_of_other_formulas": [{"formula": "BaPd2Si2", "space_group": "C2/c", "share_of_atoms": 0.714, "formation_energy_eV_per_atom": -0.771, "structure_is_by_analogy": true}, {"formula": "Si", "share_of_atoms": 0.286}], "energy_above_that_mixture_meV_per_atom": 95}, "structure": {"cell": {"a": 7.001, "c": 6.084}, "sites": [["Ba", "2a", 0, 0, 0], ["Pd", "4d", 0, 0.5, 0.25], ["Si", "8j", 0.2602, 0.5, 0]], "relaxed_in": "r²SCAN", "before_relaxation": {"source": "a calculated one from the Alexandria database", "space_group": "I4/mmm", "cell": {"a": 7.041, "c": 6.123}, "sites": [["Ba", "2a", 0, 0, 0], ["Pd", "4d", 0, 0.5, 0.25], ["Si", "8j", 0.2612, 0.5, 0]]}}, "notes_on_the_results": {"notes": ["No lower state came from starting with parallel or opposed spins."]}, "run_times": {"relaxation_and_ground_state": ["The learned potential PET-MAD, first guess at the structure, which DFT may not use (7 atoms): 12 s on 4 vCPUs (AMD EPYC).", "r²SCAN single point, 9 runs: from 4 s (7 atoms, 6×6×6 k-mesh, light settings) to 15 s (14 atoms, 108 k-points, spin-polarised, light settings) on 4 vCPUs (AMD EPYC), summing to 81 s.", "r²SCAN single point (14 atoms, 108 k-points, spin-polarised, light settings): 9 s on 16 vCPUs (AMD EPYC).", "r²SCAN relaxation (7 atoms, 256 k-points, 5 steps): 10 s on 4 vCPUs (AMD EPYC).", "r²SCAN relaxation (7 atoms, 576 k-points, 5 steps): 9 s on 16 vCPUs (AMD EPYC).", "r²SCAN single point with band energies (7 atoms, 7×7×7 k-mesh, bands at 149 k-points): 11 s on 4 vCPUs (AMD EPYC).", "Together these used 12 vCPU-minutes."]}}